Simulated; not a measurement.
{"formula": "TiVC2", "space_group": "P6_3/mmc", "property": "magnetocrystalline anisotropy and orbital moments", "method": {"name": "r²SCAN with spin–orbit coupling, in the projected form, by second variation, summed by tetrahedra", "program": "dft", "known_error": "On 20 ferromagnetic metals in our tests, given their measured structures and orders, it had the measured easy direction for 16 and the anisotropy constant within a factor of two for 10, but another order can reverse its sign. r²SCAN has no unique form for spins that can tilt. On 60 random magnets with small cells, in the DFT code but with smearing, older PAW data and coarser k-meshes, the spin–orbit part in its multicollinear form, which we trust less, differed from the projected form's by a median of 21%, and had the other sign for 6. In the projected form, second variation came within 10% of self-consistent runs for 56 of the 58 of those that had both."}, "notes": ["The anisotropy is for 0 K, and includes the dipolar energy. We haven't tested the orbital moments against measurements."], "caution": "Some of these results are doubtful; see the notes after them.", "values": {"anisotropy_constant_MJ_per_m3": -0.03, "anisotropy_energy_meV_per_magnetic_atom": -0.0071, "easy_plane_at_right_angles_to": "c", "direction_is_clear_of_the_k_point_error": false, "spin_magnetisation_T": 0.2, "orbital_moments_μB": {"spins along c": {"V": -0.009}, "spins along a": {"V": -0.002}}}, "structure": {"cell": {"a": 2.995, "c": 9.782}, "sites": [["Ti", "2a", 0, 0, 0], ["V", "2c", "1/3", "2/3", 0.25], ["C", "4f", "1/3", "2/3", 0.6289]], "relaxed_in": "r²SCAN", "starting_structure": "a calculated one from the Alexandria database"}, "ground_state": {"method": "r²SCAN", "program": "dft", "energy_above_hull_meV_per_atom": 85, "magnetic_order": "ferromagnetic"}, "notes_on_the_results": {"notes": ["Spin–orbit coupling is added to the collinear state by second variation. In r²SCAN the spin moments within atomic spheres are V 0.47 μB.", "The spins come out lying in the plane at right angles to c. Along c they cost 0.0071 meV per magnetic atom more, so K = −0.0301 MJ/m³, to within about 0.0355 from the k-points and how they are summed. K is too near its error, so which direction is easier isn't settled.", "In meV per magnetic atom, the energy along a less that along c is made of −0.0105 from spin–orbit coupling in second variation with smearing, +0.0062 from removing the smearing and −0.0029 from the dipolar fields between the atoms (without a sample's shape). Half the change in each element's spin–orbit energy is Ti −0.0008, V −0.0091, C −0.0005. That splits what two elements cause together equally between them, and would add up to the first part if second order were exact. The shares leave out what removing the smearing adds, so they are at best a rough guide to which element causes the anisotropy.", "Orbital moments are means over a site's atoms, projected on orthogonalised (Löwdin) atomic orbitals, in second variation, and positive where parallel to the atom's spin.", "The anisotropy field 2|K|/M would be 0.380 T, but no field, magnetic hardness or energy product is given as a value, since K's sign isn't settled.", "The dipolar part is summed over the spin density of the run without spin–orbit coupling. It leaves out each atom's field on itself, taking an atom to be all the points that lie nearest to it.", "In its projected form, r²SCAN sees the spin density only along the direction that is being tested, so a tilt of the spins away from that direction has no exchange field.", "The finest k-mesh has 4,704 points. The directions' energies are summed on it by tetrahedra, which have no smearing but converge more slowly with the k-mesh. The density, the spin and orbital moments and the elements' shares have a Gaussian smearing of 0.1 eV. The PAW data and the cutoff, of 429 eV, are the defaults of the DFT code.", "The remaining notes are on the crystal's structure and ground state.", "Another structure of this formula, one from the Materials Project in space group R-3m, lies 61 meV per atom below the crystal.", "DFT often gives a metal weak moments that the real one lacks, so this one's may not be real."]}, "run_times": {"this_property": ["r²SCAN single point (8 atoms, 588 k-points, spin-polarised): 17 s on 4 vCPUs (Intel Xeon).", "NumPy and SciPy, dipolar sum over the spin density: 3 s on 4 vCPUs (Intel Xeon).", "r²SCAN single point with force-theorem magnetic anisotropy, continued from the converged state (8 atoms, 588 k-points, 4,704-point k-mesh for the non-self-consistent bands, spin-polarised): 80 s on 4 vCPUs (Intel Xeon).", "Together these used 6.7 vCPU-minutes."]}}